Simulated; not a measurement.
{"formula": "BaHfV2O8", "space_group": "P-3m1", "property": "lattice thermal conductivity", "of": {"temperature_K": 300}, "method": {"name": "harmonic phonons by finite displacements in r²SCAN", "program": "Our DFT code for the forces and phonopy 4.13 for the interpolation, with our own scripts for the force constants and sums", "known_error": "In our tests of r²SCAN, 11 of 136 crystals with a measured structure had an imaginary mode, and in 7 crystals whose lowest mode was at 20i to 73i cm⁻¹, VASP's lay within 9 cm⁻¹ of it."}, "notes": ["The values leave out spin–orbit coupling.", "The remaining notes are on the crystal's structure and ground state.", "In our tests on thirteen oxides of pentavalent V, the gap in r²SCAN was from 13% narrower than the measured one to 30% wider, and more often wider."], "caution": "Some of these results are doubtful; see the notes after them.", "values": {"conductivity_W_per_m_K": null}, "structure": {"cell": {"a": 5.615, "c": 7.291}, "sites": [["Ba", "1a", 0, 0, 0], ["Hf", "1b", 0, 0, 0.5], ["V", "2d", "1/3", "2/3", 0.2482], ["O", "2d", "1/3", "2/3", 0.0231], ["O", "6i", 0.1644, 0.8356, 0.3215]], "relaxed_in": "r²SCAN", "starting_structure": "a calculated one, made by putting other elements into a structure from the Materials Project or the Crystallography Open Database and relaxing it with the learned potential PET-OMat"}, "ground_state": {"method": "r²SCAN", "program": "our DFT code", "energy_above_hull_meV_per_atom": 0, "magnetic_order": "none"}, "notes_on_the_results": {"notes": ["No conductivity was calculated, since the Boltzmann equation needs every phonon to be real.", "There are imaginary modes at 2 of the 4 wavevectors that were calculated. The lowest calculated mode is 39i cm⁻¹ at A. It has 65% of its kinetic energy on Ba and 32% on O, and moves the atoms mostly perpendicular to c. Ba moves furthest. So the crystal would distort at 0 K, unless zero-point motion prevents it. Heat can make such a structure stable, which harmonic phonons can't show."]}, "run_times": {"this_property": ["Our DFT code, r²SCAN single point, 13 runs (12 atoms, 4×4×4 k-mesh): 14 to 30 s each on 4 vCPUs, summing to 5.5 min.", "Our DFT code, r²SCAN single point, 29 runs (24 atoms, 32 k-points): 13 to 18 s each on 16 vCPUs (AMD EPYC), summing to 7.6 min.", "Our DFT code, r²SCAN DFPT permittivity and Born charges with their ground state (12 atoms, 4×4×4 k-mesh, further k-points of its own for the field's response): 11 s on 16 vCPUs (AMD EPYC).", "phonopy, phonon spectrum and thermal properties from given force constants (12 atoms): 7 s on 4 vCPUs (Intel Xeon).", "phonopy, phonon density of states from given force constants (12 atoms): 3 s on 4 vCPUs (Intel Xeon).", "Together these used 2.5 vCPU-hours."]}}